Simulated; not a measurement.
{"formula": "La2RuAu", "space_group": "P2/m", "property": "relaxed structure and formation energy", "method": {"name": "r²SCAN", "program": "dft", "known_error": "On alloys and other crystals with few anions or none in our tests, it missed measured formation enthalpies by 0.05 eV per atom and volumes by 1.5% on average. Its competing phases and elements may have used any of our builds. Put on one zero, their energies agreed within 0.13 meV per atom in nine of ten, but about one magnetic run in fifty ended in another state."}, "notes": ["A learned potential took the relaxation's first steps, and DFT finished it. No distortion of lower symmetry was looked for, except any that an order of spins or orbitals brings, so the crystal may be unstable against one.", "The values with spin–orbit coupling rest on a further run, with no atom moved. All the others leave it out.", "The hull is built from a list of measured and predicted phases of these elements, in the same method. Most of those were relaxed by a learned potential and then loosely by DFT, which in a few left the potential's cell as it was.", "In our tests the cohesive energies of 22 transition metals missed by 0.4 eV per atom on average, and a compound carries its elements' errors in proportion.", "The states at the Fermi level are averaged over about 0.1 eV.", "The formation energy is relative to double hcp La, hcp Ru and fcc Au."], "structure": {"cell": {"a": 3.51, "b": 3.787, "c": 7.583, "beta": 98.97}, "sites": [["La", "2m", 0.4097, 0, 0.2287], ["Ru", "1b", 0, 0.5, 0], ["Au", "1f", 0, 0.5, 0.5]], "relaxed_in": "r²SCAN", "before_relaxation": {"source": "a calculated one from the Alexandria database", "space_group": "P2/m", "cell": {"a": 3.534, "b": 3.744, "c": 7.597, "beta": 96.23}, "sites": [["La", "2m", 0.4355, 0, 0.2286], ["Ru", "1b", 0, 0.5, 0], ["Au", "1f", 0, 0.5, 0.5]]}}, "values": {"formation_energy_eV_per_atom": -0.517, "energy_above_hull_meV_per_atom": 62, "cohesive_energy_eV_per_atom": 4.91, "band_gap_eV": 0.0, "states_at_fermi_level_per_eV_per_atom": 0.52, "unenhanced_sommerfeld_coefficient_mJ_per_K2_per_mol_of_atoms": 1.23, "density_g_per_cm3": 9.6, "volume_Å3_per_atom": 24.89, "magnetic_order": "none", "formation_energy_with_spin_orbit_eV_per_atom": -0.514, "band_gap_with_spin_orbit_eV": 0.0, "states_at_fermi_level_with_spin_orbit_per_eV_per_atom": 0.52, "dimensions_of_bonding": 3, "is_polar": false, "nearest_neighbours_Å": {"La–Ru": 2.81, "La–Au": 3.28}, "neighbours": {"La": "4 Ru (2 at 2.81 and 2 at 3.47 Å, the nearest two 85° apart), 4 Au (2 at 3.28 and 2 at 3.29 Å) and 5 La (2 at 3.51, 1 at 3.62 and 2 at 3.79 Å)", "Ru": "8 La (4 at 2.81 and 4 at 3.47 Å) and 2 Ru at 3.51 Å", "Au": "8 La (4 at 3.28 and 4 at 3.29 Å) and 2 Au at 3.51 Å"}, "shortest_distances_of_other_pairs_Å": {"Ru–Au": 3.79}, "lowest_mixture_of_other_formulas": [{"formula": "La4RuAu3", "space_group": "Pm", "share_of_atoms": 0.667, "formation_energy_eV_per_atom": -0.747, "structure_is_by_analogy": true}, {"formula": "LaRu", "space_group": "P6_3/mmc", "share_of_atoms": 0.333, "formation_energy_eV_per_atom": -0.244, "structure_is_from": "OQMD"}], "energy_above_that_mixture_meV_per_atom": 62}, "notes_on_the_results": {"notes": ["Another structure of this formula, one from OQMD in space group Amm2, lies 59 meV per atom below the crystal. That structure has a formation energy of −0.576 eV per atom and 25.7 Å³ per atom, and is listed with 4 atoms in its primitive cell. On its own mesh of k-points, that structure's gap is zero in r²SCAN.", "No lower state came from starting with parallel or opposed spins."]}, "run_times": {"relaxation_and_ground_state": ["The learned potential PET-MAD, first guess at the structure, which DFT may not use (4 atoms): 11 s on 4 vCPUs (AMD EPYC).", "r²SCAN single point, 13 runs: from 8 s (4 atoms, 360 k-points, light settings) to 78 s (8 atoms, 180 k-points, spin-polarised, light settings) on 4 vCPUs, summing to 5.1 min.", "r²SCAN single point (8 atoms, 189 k-points, spin-polarised, light settings): 24 s on 16 vCPUs (Intel Xeon).", "r²SCAN relaxation (4 atoms, 360 k-points, 6 steps): 17 s on 4 vCPUs (AMD EPYC).", "r²SCAN relaxation (4 atoms, 2,100 k-points, 7 steps): 37 s on 16 vCPUs (Intel Xeon).", "r²SCAN single point with band energies (4 atoms, 480 k-points, bands at 601 k-points): 8 s on 16 vCPUs (Intel Xeon).", "r²SCAN single point with density of states (4 atoms, 1,536 k-points): 23 s on 16 vCPUs (Intel Xeon).", "r²SCAN+SOC single point with density of states (4 atoms, 1,536 k-points): 26 s on 16 vCPUs (Intel Xeon).", "Together these used 54 vCPU-minutes."]}}